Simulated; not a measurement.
{"formula": "LaGaO3", "space_group": "R-3c", "property": "phonon spectrum", "method": {"name": "harmonic phonons by finite displacements in r²SCAN", "program": "The DFT code for the forces and phonopy 4.13 for the interpolation, with our own scripts for the force constants and sums", "known_error": "In our tests of r²SCAN on insulators without moments, the highest optical frequency at Γ, without any longitudinal shift, was typically 1.3% from the measured one (91 crystals) and the entropy at 298 K 1.2% (62), with nine in ten within about 6 and 4%, but one soft polar mode was 30% too low."}, "notes": ["The force constants are from frozen waves at 8 distinct wavevectors, on a superlattice that is at least 15 Å across.", "The LO–TO splitting is from Born charges and ε∞ found by perturbation theory with r²SCAN.", "The sums over the modes are given whether or not the crystal survives to each temperature, and leave out anharmonicity and thermal expansion.", "An instability between the calculated wavevectors could be missed, as could a weak one to a uniform strain.", "The Debye temperature is that of a Debye spectrum with the same mean frequency, and can lie far from the usual one, which rests on the sound waves.", "The dispersion's lines are in the reciprocal axes of the conventional cell, and run from Γ up to the wave that doubles the primitive cell. A point with * is interpolated, which is least sure for the lowest branches, and can make a real mode imaginary. At ζ = 0 the longitudinal modes have their shift for that direction.", "Wavevectors q are in the reciprocal axes of the conventional cell.", "The remaining notes are on the crystal's structure and ground state.", "The gap in r²SCAN is typically 20 to 30% too narrow, by our tests."], "values": {"has_imaginary_modes": false, "highest_frequency_cm-1": 719, "optical_frequencies_at_gamma_cm-1": [37, 37, 118, 121, 160, 160, 167, 167, 239, 239, 259, 279, 291, 292, 292, 312, 312, 382, 397, 409, 409, 442, 442, 559, 603, 603, 719], "frequencies_at_zone_boundary_cm-1": {"q = (0, 1/2, 1)": [65, 83, 99, 106, 117, 125, 163, 166, 190, 197, 229, 242, 255, 268, 287, 292, 311, 332, 338, 361, 385, 404, 416, 503, 513, 565, 576, 590, 634, 687], "q = (1/2, 0, 1/2)": [81, 81, 100, 100, 116, 116, 150, 150, 176, 176, 238, 238, 244, 244, 272, 272, 311, 311, 339, 339, 388, 388, 505, 505, 517, 517, 531, 531, 696, 696], "q = (0, 0, 3/2)": [100, 100, 100, 100, 113, 113, 190, 190, 190, 190, 235, 235, 267, 267, 267, 267, 331, 331, 385, 385, 385, 385, 452, 452, 530, 530, 530, 530, 686, 686]}, "dispersion_cm-1": {"(ζ, 0, 0)": {"ζ = 0": [0, 0, 0, 37, 37, 118, 121, 160, 167, 167, 188, 239, 248, 259, 279, 291, 292, 292, 312, 382, 397, 409, 409, 442, 442, 539, 559, 603, 661, 719], "ζ = 3/4": [85, 87, 98, 114, 121, 129, 170, 173, 182, 192, 203, 253, 255, 258, 279, 293, 309, 329, 338, 359, 369, 413, 462, 490, 497, 519, 538, 581, 668, 698], "ζ = 3/2": [65, 83, 99, 106, 117, 125, 163, 166, 190, 197, 229, 242, 255, 268, 287, 292, 311, 332, 338, 361, 385, 404, 416, 503, 513, 565, 576, 590, 634, 687]}, "(ζ, ζ, 0)": {"ζ = 0": [0, 0, 0, 37, 37, 118, 121, 160, 167, 167, 188, 239, 248, 259, 279, 291, 292, 292, 312, 382, 397, 409, 409, 442, 442, 539, 559, 603, 661, 719], "ζ = 1/3*": [77, 88, 92, 101, 120, 124, 162, 180, 188, 194, 219, 234, 238, 254, 286, 301, 311, 324, 337, 340, 378, 392, 476, 512, 518, 520, 546, 575, 681, 683], "ζ = 1/2": [65, 83, 99, 106, 117, 125, 163, 166, 190, 197, 229, 242, 255, 268, 287, 292, 311, 332, 338, 361, 385, 404, 416, 503, 513, 565, 576, 590, 634, 687]}, "(0, 0, ζ)": {"ζ = 0": [0, 0, 0, 37, 37, 118, 160, 160, 167, 167, 183, 239, 239, 279, 291, 292, 292, 312, 312, 382, 397, 409, 409, 442, 442, 457, 603, 603, 636, 719], "ζ = 3/4*": [61, 61, 101, 101, 107, 111, 174, 174, 178, 178, 178, 247, 247, 279, 285, 285, 295, 332, 332, 369, 420, 429, 429, 453, 453, 461, 585, 585, 654, 711], "ζ = 3/2": [100, 100, 100, 100, 113, 113, 190, 190, 190, 190, 235, 235, 267, 267, 267, 267, 331, 331, 385, 385, 385, 385, 452, 452, 530, 530, 530, 530, 686, 686]}}, "density_of_states": {"bin_width_cm-1": 40, "percent_of_modes": [0, 3, 14, 5, 11, 6, 9, 10, 7, 6, 3, 3, 7, 5, 4, 0, 3, 4]}, "mean_frequency_cm-1": 313, "mean_frequency_by_element_cm-1": {"La": 130, "Ga": 244, "O": 397}, "debye_temperature_of_the_mean_frequency_K": 600, "widest_gap_cm-1": 31, "branch_groups": [{"branches": 28, "range_cm-1": [0, 603], "kinetic_energy_percent": {"O": 57, "La": 21, "Ga": 21}}, {"branches": 2, "range_cm-1": [634, 719], "kinetic_energy_percent": {"O": 96}}], "zero_point_energy_meV_per_atom": 58.2, "vibrational_free_energy_meV_per_atom": {"50 K": 58, "100 K": 56, "200 K": 46, "298 K": 27, "600 K": -68, "1000 K": -251}, "vibrational_entropy_J_per_K_mol_atoms": {"50 K": 1.5, "100 K": 5.7, "200 K": 14.6, "298 K": 22.0, "600 K": 37.4, "1000 K": 49.7}, "isochoric_heat_capacity_J_per_K_mol_atoms": {"50 K": 3.5, "100 K": 9.1, "200 K": 16.6, "298 K": 20.1, "600 K": 23.5, "1000 K": 24.4}, "isochoric_specific_heat_at_298_K_J_per_g_K": 0.392, "mean_on_site_force_constant_N_per_m": {"La": 183, "Ga": 281, "O": 174}, "rms_displacement_along_one_axis_at_298_K_Å": {"La": 0.072, "Ga": 0.058, "O": 0.088}, "rms_displacement_along_one_axis_at_0_K_Å": {"La": 0.034, "Ga": 0.034, "O": 0.059}, "rms_displacement_by_axis_at_298_K_Å": {"La": {"c": 0.075, "perpendicular to c": 0.07}, "Ga": {"c": 0.058, "perpendicular to c": 0.058}, "O": {"c": 0.096, "perpendicular to c": 0.084}}}, "structure": {"cell": {"a": 5.531, "c": 13.351}, "sites": [["La", "6a", 0, 0, 0.25], ["Ga", "6b", 0, 0, 0], ["O", "18e", 0.4389, 0, 0.25]], "relaxed_in": "r²SCAN", "starting_structure": "a calculated one from the Materials Project"}, "ground_state": {"method": "r²SCAN", "program": "dft", "energy_above_hull_meV_per_atom": 0, "magnetic_order": "none"}, "notes_on_the_results": {"notes": ["The optical frequencies at Γ are without the shift of the longitudinal modes, which takes none above the highest.", "The zone's boundary is listed only where a wave doubles the cell. The softest mode there has 72% of its kinetic energy on La and 28% on O. O moves furthest."]}, "run_times": {"this_property": ["r²SCAN single point, 30 runs: from 5 s (10 atoms, 96 k-points) to 55 s (20 atoms, 48 k-points) on 4 vCPUs, summing to 16 min.", "r²SCAN single point, 33 runs (40 atoms, 24 k-points): 12 to 45 s each on 16 vCPUs, summing to 11 min.", "r²SCAN DFPT permittivity and Born charges with their ground state (10 atoms, 80 k-points, 96-point k-mesh for the field's response in a reduced basis): 82 s on 4 vCPUs (AMD EPYC).", "phonopy, phonon spectrum and thermal properties from given force constants (10 atoms): 2 s on 4 vCPUs (Intel Xeon).", "phonopy, phonon density of states from given force constants (10 atoms): 2 s on 4 vCPUs (Intel Xeon).", "phonopy, phonon dispersion from given force constants (10 atoms): 1 s on 4 vCPUs (Intel Xeon).", "Together these used 4.0 vCPU-hours."]}}